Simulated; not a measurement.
{"formula": "Ta12MoO33", "space_group": "C2", "property": "surface energy and band edges", "of": {"face": "(0 0 1)", "terminations": ["half a plane of O, with Mo at 0.20 Å beneath it as cut", "half a plane of O, with Ta at 0.53 Å and O at 1.07 Å beneath it as cut"]}, "method": {"name": "r²SCAN on a slab", "program": "dft"}, "notes": ["The cut leaves half of one plane on each side, and a face that ends in a whole plane can have very different values.", "The cut breaks 11.7 Ta–O (2.14 to 2.31 Å) and 2.3 Mo–O (1.76 Å) bonds per nm², for the two new faces together.", "The slab's two sides differ, so its energy and stress are their means, and any pair of numbers is in the order of the terminations.", "The slab is bare and stoichiometric. A learned potential (PET-OMat) chose its cut.", "The values leave out spin–orbit coupling.", "The remaining notes are on the crystal's structure and ground state.", "The gap in r²SCAN is typically 20 to 30% too narrow, by our tests."], "caution": "Some of these results are doubtful; see the notes after them.", "structure": {"cell": {"a": 22.381, "b": 3.821, "c": 17.799, "beta": 123.43}, "sites": [["Ta", "4c", 0.035, 0.0015, 0.2862], ["Ta", "4c", 0.0831, 0, 0.6192], ["Ta", "4c", 0.1305, 0.504, 0.2322], ["Ta", "4c", 0.1337, 0.9953, 0.955], ["Ta", "4c", 0.2016, 0.0007, 0.5263], ["Ta", "4c", 0.2474, 0.4982, 0.1372], ["Mo", "2a", 0, 0.2481, 0], ["O", "2b", 0, -0.0002, 0.5], ["O", "4c", 0.0241, 0.0008, 0.6738], ["O", "4c", 0.0337, 0.5005, 0.0982], ["O", "4c", 0.049, -0.0001, 0.8442], ["O", "4c", 0.0504, 0.5015, 0.2696], ["O", "4c", 0.0719, 0.999, 0.0135], ["O", "4c", 0.0898, 0.5, 0.6311], ["O", "4c", 0.1058, 0.002, 0.2307], ["O", "4c", 0.1225, 0.0011, 0.4029], ["O", "4c", 0.1472, 0.0004, 0.5739], ["O", "4c", 0.1492, 0.4976, 0.9905], ["O", "4c", 0.1751, -0.0009, 0.7498], ["O", "4c", 0.1786, 0.4992, 0.1748], ["O", "4c", 0.1969, -0.0015, 0.9183], ["O", "4c", 0.2074, 0.501, 0.3491], ["O", "4c", 0.2218, 0.5008, 0.5189], ["O", "4c", 0.2233, -0.0019, 0.1013]], "relaxed_in": "r²SCAN", "starting_structure": "a calculated one from the Materials Project", "slab": {"atoms": 92, "thickness_A": 29.7, "surface_cell": {"a": 3.82, "b": 11.35, "gamma": 99.7}}}, "values": {"mean_surface_energy_J_per_m2": null, "ionisation_energy_eV": null, "electron_affinity_eV": null}, "ground_state": {"method": "r²SCAN", "program": "dft", "energy_above_hull_meV_per_atom": 0, "magnetic_order": "none"}, "notes_on_the_results": {"notes": ["As cut, the slab has an electric field inside, from a polar cut or from charge that passes between its sides, and it wasn't relaxed. Another termination of this face needn't have one. Such a field tilts a slab's levels, and makes its energy depend on its thickness. So its figures are unreliable, and none is given as a value."], "on_the_method": {"known_error": "None applies, since it gives no value."}}, "run_times": {"this_property": ["The learned potential PET-OMat, first guess at the structure, which DFT may not use (46 atoms): 11 s on 4 vCPUs (Intel Xeon).", "The learned potential PET-OMat, screening and relaxations of candidate slabs, 8 runs: from 11 s (at most 128 atoms) to 13 min (at most 200 atoms, 7 faces) on 16 vCPUs, summing to 48 min.", "r²SCAN relaxation in a fixed cell (92 atoms, 5 k-points, cell with vacuum, 11 steps): 65 s on 16 vCPUs (AMD EPYC).", "r²SCAN single point, 3 runs: from 58 s (46 atoms, 28 k-points) to 3.3 min (92 atoms, 12 k-points, cell with vacuum) on 4 vCPUs, summing to 6.3 min.", "r²SCAN single point (46 atoms, 360 k-points): 11 s on one H100 GPU.", "r²SCAN single point (46 atoms, 390 k-points): 5.5 min on 16 vCPUs (AMD EPYC).", "r²SCAN relaxation in a fixed cell (138 atoms, 5 k-points, cell with vacuum, 11 steps): 2.4 min on 16 vCPUs (AMD EPYC).", "r²SCAN single point, 17 runs: from 19 s (46 atoms, 24 k-points) to 19 min (184 atoms, 30 k-points, cell with vacuum) on 16 vCPUs, summing to 68 min.", "r²SCAN single point, 2 runs (230 atoms, 20 k-points, cell with vacuum): 8.4 to 10 min each on 32 vCPUs (AMD EPYC).", "r²SCAN single point with band energies, 3 runs: from 15 s (46 atoms, 24 k-points, bands at 1 k-point) to 4.5 min (138 atoms, 12 k-points, bands at 15 k-points, cell with vacuum) on 16 vCPUs, summing to 5.2 min.", "HSE06 single point with band energies (46 atoms, 24 k-points, bands at 2 k-points): 83 s on 32 vCPUs (AMD EPYC).", "HSE06 single point (92 atoms, 4 k-points, cell with vacuum): 3.4 min on 16 vCPUs (AMD EPYC).", "Together these used 47 vCPU-hours and 11 s of an H100.", "These runs were for 7 cuts of its faces together."]}}